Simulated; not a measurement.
{"formula": "BaSnO3", "space_group": "Pm-3m", "property": "sound speeds, the Debye temperature, and rough estimates of the thermal conductivity", "method": {"name": "Christoffel's equation for sound, starting from the crystal as relaxed in r²SCAN+rVV10", "program": "dft", "run_in": "r²SCAN+rVV10", "by_quantity": ["Debye temperature, longitudinal speed of sound, transverse speed of sound: r²SCAN+rVV10, from the elastic constants"], "in_general": "The elastic constants, from strained cells in the ground state's own method, give the speeds and the Debye temperature. Cahill's model gives the conductivity of a glass, and Slack's formula a rough one for the crystal, with no scattering calculated and the anharmonicity guessed from Poisson's ratio. In our test on 51 measured crystals, with r²SCAN's elastic constants, Slack's was typically off by a factor of 2.6, either way. The ground state's own program gives the stresses. Our own scripts fit the elastic constants to them, and apply the published formulas."}, "structure": {"cell": {"a": 4.118}, "sites": [["Ba", "1a", 0, 0, 0], ["Sn", "1b", 0.5, 0.5, 0.5], ["O", "3c", 0, 0.5, 0.5]], "relaxed_in": "r²SCAN+rVV10", "starting_structure": "a measured one from the Crystallography Open Database"}, "values": {"longitudinal_sound_speed_of_a_polycrystal_in_km/s": 6.49, "shear_sound_speed_of_a_polycrystal_in_km/s": 3.82, "Debye_mean_of_the_sound_speeds_in_km/s": 4.24, "highest_sound_speed_in_any_direction_in_km/s": 6.5, "lowest_sound_speed_in_any_direction_in_km/s": 3.81, "acoustic_impedance_of_a_polycrystal_in_MRayl": 46.9, "Debye_temperature_from_the_elastic_constants_in_K": 524, "least_lattice_thermal_conductivity_at_300_K_by_Cahill's_model_in_W/(m_K)": 1.14, "lattice_thermal_conductivity_at_300_K_by_Slack's_formula_in_W/(m_K)": 37.9}, "notes_on_the_results": {"notes": ["Sound, from the elastic constants by the DFT code's r²SCAN+rVV10: in a polycrystal 6.49 km/s lengthwise and 3.82 in shear, from a bulk modulus of 164 GPa, a shear modulus of 106 GPa and a density of 7.23 g/cm³. Its acoustic impedance is 46.9 MRayl.", "The three waves' speeds in km/s are 6.49, 3.83 and 3.83 along a. Over all directions they range from 3.81 to 6.50.", "Debye temperature: 524 K, from a mean speed of 4.24 km/s, which is over the single crystal's directions and weights the slowest waves most.", "Cahill's model gives 1.14 W/(m K) at 300 K for the conductivity that its lattice would have as a glass, which is roughly the least that it could have.", "Slack's formula gives 38 W/(m K) at 300 K, for 5 atoms in the primitive cell and a Grüneisen parameter of 1.43, which is only guessed from Poisson's ratio, 0.23. No scattering of phonons was calculated."]}, "run_times": {"this_calculation": ["r²SCAN+rVV10 relaxation in a fixed cell for the elastic constants, 2 runs (5 atoms, 256 k-points, 1 step): 14 s each on 4 vCPUs (Intel Xeon)."]}}